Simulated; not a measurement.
{"formula": "RbOH", "space_group": "Cmc2_1", "property": "Seebeck coefficient against doping and temperature", "of": {"carriers": "electrons"}, "method": {"name": "Boltzmann equation at a constant relaxation time, on HSE06's bands with spin–orbit coupling, as our own script fitted them to its levels and r²SCAN's", "program": "The DFT code and BoltzTraP2 26.3.1", "known_error": "In our only tests with gaps over 1 eV in r²SCAN, on three oxides and TiCoSb, whose gaps reach 2.2 eV, it fell short of all 14 measured coefficients, typically by a third."}, "notes": ["BoltzTraP2 interpolated the bands from 152 k-points that symmetry leaves distinct, and misses further points near the edges by about 1 meV.", "Each mass is that of one parabolic band with as many electrons and the same conductivity or Seebeck coefficient.", "The values without an axis are for grains of all orientations side by side.", "While one sign of carrier conducts, the coefficient depends on how the relaxation time changes with energy, and not on its length. The second set of values has scattering in proportion to the density of states, which in doped crystals missed measurements by more, nearly always falling short, and sometimes had the wrong sign.", "The highest power factor is sought among the dopings of 10¹⁷ to 10²¹ per cm³ that give the coefficient the carriers' own sign, and leave the Fermi level within 0.5 eV of the gap.", "Doping only moves the Fermi level in the static crystal's bands, which is crude at 10²¹ per cm³. Phonon drag and polarons are left out, and whether the crystal can be so doped or so heated isn't calculated.", "The remaining notes are on the crystal's structure and ground state.", "The gap in r²SCAN is typically 20 to 30% too narrow, by our tests."], "caution": "Some of these results are doubtful; see the notes after them.", "structure": {"cell": {"a": 4.121, "b": 10.845, "c": 4.217}, "sites": [["Rb", "4a", 0, 0.1381, 0], ["O", "4a", 0, 0.3995, 0.0232], ["H", "4a", 0, 0.4656, 0.8678]], "relaxed_in": "r²SCAN", "starting_structure": "a calculated one from the Materials Project"}, "values": {"net_doping_per_cm3": [1e+18, 1e+19, 1e+20, 1e+21], "seebeck_coefficient_microvolt_per_K": {"300 K": [-378, -190, -57, null], "600 K": [-468, -273, -106, null], "900 K": [-521, -325, -145, null]}, "seebeck_coefficient_with_scattering_by_density_of_states_microvolt_per_K": {"300 K": [-330, -149, -36, null], "600 K": [-420, -228, -73, null], "900 K": [-472, -277, -106, null]}, "seebeck_coefficient_by_axis_microvolt_per_K": {"a": {"300 K": [-378, -190, -57, null], "600 K": [-468, -273, -106, null], "900 K": [-521, -325, -145, null]}, "b": {"300 K": [-378, -190, -57, null], "600 K": [-468, -274, -106, null], "900 K": [-522, -325, -146, null]}, "c": {"300 K": [-378, -190, -57, null], "600 K": [-468, -274, -106, null], "900 K": [-521, -325, -145, null]}}, "conductivity_over_relaxation_time_1e18_per_ohm_m_s": {"300 K": [0.068, 0.68, 6.5, null], "600 K": [0.067, 0.66, 6.4, null], "900 K": [0.065, 0.65, 6.3, null]}, "conductivity_over_relaxation_time_by_axis_1e18_per_ohm_m_s": {"a": {"300 K": [0.069, 0.69, 6.6, null], "600 K": [0.068, 0.67, 6.5, null], "900 K": [0.066, 0.66, 6.4, null]}, "b": {"300 K": [0.068, 0.68, 6.5, null], "600 K": [0.067, 0.66, 6.4, null], "900 K": [0.065, 0.65, 6.3, null]}, "c": {"300 K": [0.067, 0.67, 6.4, null], "600 K": [0.066, 0.66, 6.4, null], "900 K": [0.065, 0.64, 6.3, null]}}, "fermi_level_above_the_conduction_band_bottom_eV": {"300 K": [-0.05, 0.02, 0.19, null], "600 K": [-0.15, -0.02, 0.17, null], "900 K": [-0.28, -0.09, 0.15, null]}, "conductivity_mass_in_electron_masses": {"300 K": [0.41, 0.42, 0.43, null], "600 K": [0.42, 0.42, 0.44, null], "900 K": [0.43, 0.43, 0.44, null]}, "seebeck_mass_in_electron_masses": {"300 K": [0.41, 0.41, 0.41, null], "600 K": [0.41, 0.41, 0.42, null], "900 K": [0.41, 0.41, 0.42, null]}, "highest_power_factor_over_relaxation_time_1e10_W_per_m_K2_s": {"300 K": 2.7, "600 K": 7.4, "900 K": 13}, "doping_at_that_power_factor_per_cm3": {"300 K": 2e+19, "600 K": 7e+19, "900 K": 1e+20}, "seebeck_coefficient_at_that_power_factor_microvolt_per_K": {"300 K": -130, "600 K": -132, "900 K": -135}, "gap_of_these_bands_eV": 5.32}, "ground_state": {"method": "r²SCAN", "program": "dft", "energy_above_hull_meV_per_atom": 0, "magnetic_order": "none"}, "notes_on_the_results": {"notes": ["The bands are r²SCAN's, corrected by a fit to HSE06's own levels at 66 k-points. Near the edges the fit misses a point that is left out of it by about 1 meV, on average.", "The bands have a gap of 5.32 eV, against a gap of 4.33 eV in r²SCAN with spin–orbit coupling.", "Within 0.3 eV of their bottom, the conduction bands have minima at Γ (one valley).", "A null Seebeck coefficient at one doping is where the Fermi level would lie over 0.5 eV beyond the gap, which wasn't calculated."]}, "run_times": {"this_property": ["r²SCAN+SOC single point with band energies, 2 runs (6 atoms, 120 k-points): 6 s (bands at 62 k-points) and 7 s (bands at 80 k-points) on 16 vCPUs (AMD EPYC).", "r²SCAN+SOC single point with band energies, 3 runs (6 atoms, 120 k-points): from 8 s (bands at 11 k-points) to 11 s (bands at 18 k-points) on 4 vCPUs, summing to 30 s.", "Gaussian-process model of a hybrid's correction to the bands, 3 runs: 1 to 2 s each on 4 vCPUs (AMD EPYC), summing to 5 s.", "HSE06+SOC single point with band energies, 2 runs (6 atoms, 75 k-points, light settings): 28 s (bands at 20 k-points) and 32 s (bands at 28 k-points) on 16 vCPUs (AMD EPYC).", "BoltzTraP2, band interpolation and Boltzmann transport (6 atoms, 10 bands, 152 irreducible k-points): 9 s on 4 vCPUs (AMD EPYC).", "BoltzTraP2, band interpolation and search for valleys (6 atoms, 10 bands, 152 irreducible k-points): 5 s on 4 vCPUs (AMD EPYC).", "Together these used 23 vCPU-minutes."]}}